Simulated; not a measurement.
{"formula": "Ca6ZnAl", "space_group": "I4/mmm", "property": "Bader charges", "method": {"name": "r²SCAN, with Bader's analysis of the density", "program": "our DFT code", "known_error": "In our tests on over 100 crystals, our DFT code's and VASP's mean charges of an element differed by 0.01 e in the median, and by about 0.3 e at most, in perchlorates, where our DFT code's match a calculation with all the electrons."}, "notes": ["Sites are numbered by element in the order of the structure's list, and are given only where an element's atoms differ by 0.05 e or more.", "A Bader charge is not an oxidation state: in a salt it's usually smaller, and in an alloy it also counts how the atoms share the space.", "Our own script averages the atoms' charges, and gives any maximum of the density on a bond between two like atoms of a non-metal or metalloid to those atoms.", "Electrons between the atoms, as in an electride, count as an atom's unless the density has a maximum there."], "structure": {"cell": {"a": 5.343, "c": 18.981}, "sites": [["Ca", "4e", 0, 0, 0.2513], ["Ca", "8g", 0, 0.5, 0.0938], ["Zn", "2a", 0, 0, 0], ["Al", "2b", 0, 0, 0.5]], "relaxed_in": "r²SCAN", "starting_structure": "a calculated one from the Alexandria database"}, "values": {"mean_charges_e": {"Ca": 0.7, "Zn": -1.87, "Al": -2.35}, "charges_of_unlike_sites_e": {"Ca1": -0.22, "Ca2": 1.17}, "mean_basin_volumes_Å3": {"Ca": 28.5, "Zn": 46.3, "Al": 53.4}}, "ground_state": {"method": "r²SCAN", "program": "our DFT code", "energy_above_hull_meV_per_atom": 31, "magnetic_order": "none"}, "run_times": {"this_property": ["Our DFT code, r²SCAN single point with Bader charges (8 atoms, 392 k-points): 22 s on 4 vCPUs (AMD EPYC)."]}}